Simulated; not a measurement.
{"case": "As in place of Si at the interface of WSi₂(110) on Si(001)", "method": "The results below are calculated by density functional theory, and not measured. Each follows the name of its functional. The learned potential PET-MAD relaxed 276 starting structures. From its lowest and displacements of the best, r²SCAN in our DFT code (PAW, 500 eV, Gaussian smearing of 0.1 eV) relaxed 25 to 0.02 eV/Å on a shifted 3×2 k-mesh, and gave the listed sites' values on 6×4. The slab has a dipole correction. Its two ends are held, at the distance that PET-MAD's relaxation or else the clean cell gave, unless r²SCAN's stress across it was over 0.3 GPa and so reset that. HSE06, also in our DFT code, ran on the whole cell at r²SCAN's structures. Its value is its difference from r²SCAN on 3×2, added to r²SCAN's. Taking that on 2×1 instead moves the energies and shifts that are given by up to 0.03 eV. Band edges are the bulk crystal's in the same functional, placed in the cell by the potential at its atoms. For the lower density, only each region's lowest site, and any undistorted rival of a distorted one, were relaxed again by r²SCAN in a wider cell, with spin where they had it and values on 2×3. The meshes leave a change of under about 0.03 eV between the densities unresolved. A site has spin only where a moment is given. Nothing has spin–orbit coupling.", "check_against_measurements": "This method failed its check against measurements: r²SCAN missed 14 segregation and partition energies at silicides and germanides by 0.46 eV (root mean square), against 0.28 eV for guessing zero, though nearly all of those rest on one study each and about half weren't at equilibrium. Its shifts at the lowest site missed 22 measured changes in the effective barrier, mostly at unknown densities of dopant, by 0.26 eV, against 0.29 eV for guessing no change, and had the right sign for only 11 of the 15 that were 0.1 eV or more. No measurement tested the segregation energy from the semiconductor's interior, which site is lowest, the barriers themselves, or any value in HSE06 or at the lower density.", "numerical_checks": "In 24 cases at contacts, r²SCAN single points in VASP came within 0.08 eV of our DFT code's for one segregation energy each and any shift, and a finer k-mesh moved those by up to 0.04 eV. A longer search found no lower site for that energy but for a form of Se in Si that only a dense sheet can take. A slab thinner by a fifth moved four dopants' energies at one contact by up to 0.07 eV from the semiconductor's interior and 0.13 eV from the metal's.", "limits": "This is one ordered interface at 0 K, with one dopant atom in each cell. It has no steps, dislocations, vacancies, clusters or second phases, which can dominate a real sample, and nothing tests whether so much of the dopant would dissolve.", "interface": "Calculated figures here are r²SCAN's, unless another method is named. WSi₂ (C11b, space group I4/mmm, with a = 3.21 and c = 7.80 Å before straining) is laid with its (110) face on Si(001), and its [1 −1 1] direction along the semiconductor's [1 1 0]. The semiconductor has r²SCAN's own lattice, and the contact is strained to fit it, by +2.3% along that direction and −1.9% across it, with a shear strain of 0.3%. This orientation was picked because it fits a small cell, and needn't be the one in which a real film grows. The Si ends in a plane of 6 Si, with 2 bonds between those atoms. The next plane has 1 Si, and the one over it 10 Si and 5 W. At the interface, 1 Si lies off the contact's own sites, and is counted with it. The bonds from the semiconductor to the contact, up to 1.2 times the sum of the covalent radii, are 6 Si–W of 2.44 to 2.66 Å and 4 Si–Si of 2.41 to 2.55 Å. The slab has 29 Å of the semiconductor under 16 Å of the contact. The contact's far face is held on the strained crystal's sites, and is bare. Hydrogen closes every bond of the semiconductor's far face. The learned potential PET-MAD searched over where each crystal ends and how the two lie, with single atoms of W and Si added or removed, and r²SCAN relaxed 10 of its lowest structures. The lowest of those was taken. Short anneals with that potential then found no lower arrangement of the same atoms. The search may have missed a lower structure, and kept only abrupt ones, so any mixing or further reaction of the two crystals is left out. The structure wasn't compared with a measured one.", "definitions": "The segregation energy is that of the cell with As on the lowest site found at the interface, less that with it on the lowest found in one side's interior, both in place of Si. It is negative where the dopant prefers the interface, which reaches from about 3.6 Å under the boundary to 3.3 Å over it. The boundary is the height at which Si, below, meets WSi₂. The energies in sites count from that lowest site at the interface. Every cell is neutral and has one dopant, so in an interior too the dopants form a sheet. Its carriers can pass to the other side, 1 to 2 nm away, so that reference isn't a bulk crystal's at a set Fermi level. The shift is the doped cell's barrier for electrons less the clean cell's, from the electrostatic potential at the deep atoms of each side, so that it includes any band bending in the first 1 to 2 nm. The barrier for holes changes by as much the other way. A barrier lies between the Fermi level and a band edge of bulk Si, and is negative where the Fermi level is in that band. As was also tried in place of W or as an interstitial, with DFT only where the potential put that near the lowest. Sites that replace different atoms are compared at the chemical potentials that the crystals Si and WSi₂ set.", "warnings": ["Some of these results are doubtful; see the notes after them."], "dopant_density_in_1e14_per_cm2": 1.12, "segregation_energy_eV": {"from the interior of Si": {"r2SCAN": -0.76, "HSE06": -0.85}, "from the interior of WSi₂": {"r2SCAN": -1.45, "HSE06": -1.42}}, "electron_barrier_shift_eV": {"r2SCAN": -0.21, "HSE06": -0.29}, "lowest_site_at_the_interface": {"relaxed_in": "r2SCAN", "place": "the second atomic layer of Si", "sort": "in place of Si", "height_over_the_boundary_A": -1.5, "neighbours": "4 Si at 2.40 to 2.52 Å", "replaces_atom": 113}, "partition_energy_eV": {"inside WSi₂ less inside Si": {"r2SCAN": 0.69, "HSE06": 0.57}}, "barriers_eV": {"r2SCAN": {"clean": {"for electrons": 0.59, "for holes": 0.19}, "doped": {"for electrons": 0.38, "for holes": 0.4}}, "HSE06": {"clean": {"for electrons": 0.83, "for holes": 0.32}, "doped": {"for electrons": 0.54, "for holes": 0.61}}}, "at_a_lower_density_in_r2SCAN": {"dopant_density_in_1e14_per_cm2": 0.56, "segregation_energy_eV": {"from the interior of Si": -0.68, "from the interior of WSi₂": -1.46}, "electron_barrier_shift_eV": -0.09, "neighbours_at_the_interface": "4 Si at 2.40 to 2.51 Å"}, "sites": [{"relaxed_in": "r2SCAN", "place": "the interior of Si", "sort": "in place of Si", "height_over_the_boundary_A": -13.7, "neighbours": "4 Si at 2.43 to 2.44 Å", "replaces_atom": 64, "counts_as_the_interface": false, "energy_eV": {"r2SCAN": 0.76, "HSE06": 0.85}, "raises_the_upper_ends_levels_against_the_lowers_by_eV": {"r2SCAN": 0.67}}, {"relaxed_in": "r2SCAN", "place": "the seventh atomic layer of Si", "sort": "in place of Si", "height_over_the_boundary_A": -8.3, "neighbours": "4 Si at 2.41 to 2.43 Å", "replaces_atom": 100, "counts_as_the_interface": false, "energy_eV": {"r2SCAN": 0.61}, "raises_the_upper_ends_levels_against_the_lowers_by_eV": {"r2SCAN": 0.63}}, {"relaxed_in": "r2SCAN", "place": "the third atomic layer of Si", "sort": "in place of Si", "height_over_the_boundary_A": -3.0, "neighbours": "4 Si at 2.39 to 2.56 Å", "replaces_atom": 141, "counts_as_the_interface": true, "energy_eV": {"r2SCAN": 0.06, "HSE06": 0.1}, "electron_barrier_shift_eV": {"r2SCAN": -0.19, "HSE06": -0.24}}, {"relaxed_in": "r2SCAN", "place": "the second atomic layer of Si", "sort": "in place of Si", "height_over_the_boundary_A": -1.5, "neighbours": "4 Si at 2.39 to 2.46 Å", "replaces_atom": 136, "counts_as_the_interface": true, "energy_eV": {"r2SCAN": 0.01}, "electron_barrier_shift_eV": {"r2SCAN": -0.23}}, {"relaxed_in": "r2SCAN", "place": "the second atomic layer of Si", "sort": "in place of Si", "height_over_the_boundary_A": -1.5, "neighbours": "4 Si at 2.40 to 2.52 Å", "replaces_atom": 113, "counts_as_the_interface": true, "energy_eV": {"r2SCAN": 0.0, "HSE06": 0.0}, "electron_barrier_shift_eV": {"r2SCAN": -0.21, "HSE06": -0.29}}, {"relaxed_in": "r2SCAN", "place": "the first atomic layer of Si", "sort": "in place of Si", "height_over_the_boundary_A": -0.2, "neighbours": "3 Si at 2.37 to 2.44 Å and 1 W at 2.66 Å", "replaces_atom": 190, "counts_as_the_interface": true, "energy_eV": {"r2SCAN": 0.0, "HSE06": 0.14}, "electron_barrier_shift_eV": {"r2SCAN": -0.01, "HSE06": -0.05}}, {"relaxed_in": "r2SCAN", "place": "the interior of WSi₂", "sort": "in place of Si", "height_over_the_boundary_A": 8.9, "neighbours": "5 W at 2.57 to 2.66 Å and 1 Si at 2.61 Å", "replaces_atom": 203, "counts_as_the_interface": false, "energy_eV": {"r2SCAN": 1.45, "HSE06": 1.42}}], "change_in_an_electrons_potential_energy": {"about": "In r²SCAN, with the dopant on that lowest site: the median over the other atoms in slices of 4 Å, against the deep atoms of Si.", "height_over_the_boundary_A": [-29, -26, -22, -18, -14, -10, -6, -2, 2, 6, 10, 15], "eV": [0.0, 0.0, 0.0, 0.0, 0.0, 0.0, -0.01, 0.06, 0.19, 0.19, 0.21, 0.22]}, "structures": {"about": "Cartesian positions in Å, both relaxed in r²SCAN. The doped one has the lowest site at the interface, and began from PET-MAD's relaxed structure. Atoms count from 1.", "cell": [[-7.6993, 0.0, 0.0], [-3.8496, -11.5489, 0.0], [0.0, 0.0, 58.7165]], "boundary_z": 36.51, "held_atoms": [1, 2, 9, 10, 17, 18, 25, 26, 33, 34, 41, 42, 49, 50, 51, 52, 53, 54, 55, 56, 57, 58, 59, 60, 196, 198, 199, 200, 201, 202, 208, 210, 211, 212, 213, 214, 220, 222, 223, 224, 225, 226, 232, 234, 235, 236, 237, 238, 244, 246, 247, 248, 249, 250], "clean": ["Si -3.859 -9.932 7.873", "Si -5.785 -1.885 9.159", "Si -9.632 -11.513 10.518", "Si -3.857 -3.852 11.878", "Si -3.856 -1.927 13.238", "Si -1.930 -5.773 14.601", "Si -1.929 -3.848 15.961", "Si -7.703 -7.699 17.323", "Si -3.859 -6.082 7.873", "Si -9.634 -9.584 9.159", "Si -9.632 -7.663 10.518", "Si -3.857 -0.002 11.878", "Si -7.705 -9.626 13.239", "Si -1.930 -1.924 14.600", "Si -1.929 0.001 15.960", "Si -7.703 -3.848 17.323", "Si -7.709 -9.932 7.874", "Si -1.935 -1.885 9.159", "Si -5.782 -11.513 10.518", "Si -7.707 -3.852 11.878", "Si -7.705 -1.927 13.238", "Si -5.780 -5.773 14.601", "Si -5.778 -3.848 15.961", "Si -3.853 -7.699 17.323", "Si -7.709 -6.082 7.873", "Si -5.784 -9.584 9.159", "Si -5.782 -7.664 10.518", "Si -0.007 -0.002 11.878", "Si -3.856 -9.626 13.239", "Si -5.780 -1.924 14.599", "Si -5.779 0.001 15.960", "Si -3.853 -3.848 17.323", "Si -7.709 -2.233 7.873", "Si -5.784 -5.735 9.158", "Si -5.783 -3.814 10.518", "Si -3.857 -7.701 11.878", "Si -3.856 -5.776 13.239", "Si -9.630 -9.623 14.600", "Si -9.628 -7.698 15.961", "Si -3.853 0.001 17.321", "Si -3.860 -2.232 7.873", "Si -1.935 -5.735 9.158", "Si -1.933 -3.814 10.518", "Si -7.707 -7.701 11.878", "Si -7.705 -5.776 13.239", "Si -5.780 -9.623 14.600", "Si -5.778 -7.698 15.961", "Si -0.004 0.000 17.322", "H -3.859 -11.405 7.671", "H -3.859 -9.365 6.501", "H -3.859 -5.514 6.500", "H -3.860 -7.555 7.669", "H -7.709 -9.366 6.501", "H -7.709 -11.405 7.672", "H -7.709 -7.556 7.669", "H -7.709 -5.515 6.500", "H -7.709 -3.706 7.670", "H -7.709 -1.666 6.500", "H -3.860 -1.665 6.500", "H -3.859 -3.705 7.670", "Si -7.701 -5.773 18.683", "Si -5.776 -9.625 20.045", "Si -5.774 -7.700 21.403", "Si -3.850 -11.547 22.775", "Si -3.846 -9.618 24.134", "Si -5.771 -1.928 25.496", "Si -9.614 -11.547 26.852", "Si -3.850 -3.865 28.211", "Si -7.701 -1.923 18.684", "Si -5.776 -5.773 20.045", "Si -5.775 -3.847 21.405", "Si -3.849 -7.701 22.763", "Si -3.850 -5.778 24.123", "Si -9.616 -9.620 25.493", "Si -9.612 -7.689 26.847", "Si -7.691 -11.539 28.219", "Si -3.852 -5.773 18.683", "Si -9.626 -9.625 20.045", "Si -9.624 -7.700 21.402", "Si -3.848 0.000 22.772", "Si -7.694 -9.620 24.129", "Si -1.924 -1.926 25.498", "Si -5.771 -11.540 26.851", "Si -7.697 -3.874 28.206", "Si -3.852 -1.922 18.684", "Si -1.926 -5.773 20.045", "Si -1.926 -3.848 21.406", "Si -7.699 -7.699 22.763", "Si -7.699 -5.773 24.119", "Si -5.772 -9.613 25.496", "Si -5.778 -7.687 26.862", "Si -3.843 -11.544 28.205", "Si -7.701 -9.625 18.683", "Si -1.927 -1.923 20.046", "Si -1.924 0.001 21.410", "Si -7.699 -3.845 22.766", "Si -7.698 -1.924 24.135", "Si -5.777 -5.778 25.481", "Si -5.772 -3.863 26.847", "Si -3.836 -7.678 28.200", "Si -3.852 -9.625 18.683", "Si -5.776 -1.921 20.046", "Si -9.624 -11.547 21.411", "Si -3.850 -3.849 22.768", "Si -3.847 -1.927 24.133", "Si -1.922 -5.775 25.478", "Si -1.925 -3.862 26.849", "Si -7.703 -7.688 28.235", "Si -3.843 -1.934 29.552", "Si -1.915 -5.759 30.998", "Si -1.865 -3.809 32.357", "Si -7.686 -7.743 33.698", "Si -7.615 -5.819 35.029", "Si -5.830 -9.978 36.377", "Si -7.712 -9.616 29.594", "Si -1.910 -1.951 30.899", "Si -1.946 -0.008 32.196", "Si -7.570 -3.871 33.666", "Si -7.629 -1.985 35.102", "Si -7.695 -1.941 29.536", "Si -5.743 -5.791 30.966", "Si -5.698 -3.829 32.271", "Si -3.848 -7.702 33.745", "Si -3.809 -5.706 35.059", "Si -9.666 -10.299 36.232", "Si -3.846 -9.600 29.543", "Si -5.777 -1.930 30.890", "Si -5.871 -0.021 32.250", "Si -3.818 -3.772 33.709", "Si -3.863 -1.732 34.974", "Si -9.541 -5.638 36.378", "Si -3.825 -5.777 29.597", "Si -9.660 -9.606 30.946", "Si -9.631 -7.699 32.352", "Si -7.743 -11.502 33.479", "Si -7.717 -9.713 34.992", "Si -2.394 -0.835 36.584", "Si -7.690 -5.770 29.617", "Si -5.753 -9.601 30.909", "Si -5.754 -7.723 32.338", "Si -0.096 -0.054 33.645", "Si -3.905 -9.700 35.030", "Si -5.749 -1.143 36.285", "Si -4.733 -11.378 38.535", "W -2.192 -2.159 38.755", "Si -6.703 -10.239 40.854", "Si -3.483 -9.100 38.624", "W -4.146 -0.997 40.884", "Si -8.623 -9.089 43.136", "Si -5.411 -7.937 40.877", "W -9.902 -11.409 43.165", "Si -7.344 -6.800 43.137", "Si -4.757 -2.187 38.504", "W -6.052 -4.476 38.666", "Si -6.702 -0.994 40.865", "Si -7.362 -11.358 38.553", "W -7.973 -3.323 40.913", "Si -4.770 -11.390 43.148", "Si -9.256 -10.248 40.815", "W -2.205 -2.167 43.164", "Si -3.492 -9.110 43.139", "Si -4.733 -6.825 38.533", "W -6.044 -9.110 38.731", "Si -6.699 -5.640 40.864", "Si -3.510 -4.477 38.669", "W -7.990 -7.931 40.917", "Si -8.619 -4.470 43.154", "Si -5.409 -3.320 40.867", "W -9.910 -6.786 43.174", "Si -7.334 -2.177 43.144", "Si -8.592 -4.513 38.668", "W -9.892 -6.735 38.684", "Si -2.860 -3.321 40.901", "Si -7.336 -2.198 38.634", "W -4.142 -5.634 40.918", "Si -4.769 -2.151 43.139", "Si -1.560 -0.989 40.881", "W -6.057 -4.475 43.172", "Si -7.344 -11.418 43.130", "Si -8.620 -9.021 38.434", "W -9.916 -11.390 38.593", "Si -2.854 -7.940 40.876", "Si -7.331 -6.887 38.595", "W -4.119 -10.256 40.919", "Si -4.773 -6.778 43.153", "Si -9.274 -5.647 40.875", "W -6.057 -9.100 43.171", "Si -3.493 -4.490 43.149", "Si -1.346 -3.157 36.653", "Si -5.716 -5.312 36.401", "Si -2.846 -7.933 45.414", "W -4.130 -10.253 45.430", "Si -4.769 -6.777 47.685", "Si -9.265 -5.645 45.417", "W -6.054 -9.098 47.687", "Si -6.692 -5.619 49.948", "Si -3.489 -4.489 47.685", "W -7.977 -7.943 49.948", "Si -8.617 -4.464 52.216", "Si -5.412 -3.338 49.948", "W -9.902 -6.788 52.216", "Si -7.337 -2.183 52.217", "Si -6.697 -10.242 45.411", "W -4.129 -1.014 45.426", "Si -8.618 -9.087 47.683", "Si -5.417 -7.956 45.415", "W -9.903 -11.408 47.685", "Si -2.842 -7.928 49.948", "Si -7.339 -6.800 47.684", "W -4.127 -10.253 49.948", "Si -4.767 -6.774 52.216", "Si -9.262 -5.647 49.948", "W -6.052 -9.098 52.216", "Si -3.488 -4.493 52.217", "Si -2.845 -3.311 45.418", "W -4.131 -5.633 45.433", "Si -4.768 -2.155 47.685", "Si -1.564 -1.023 45.417", "W -6.053 -4.477 47.687", "Si -6.692 -0.999 49.948", "Si -7.339 -11.420 47.685", "W -7.977 -3.323 49.948", "Si -4.767 -11.393 52.216", "Si -9.262 -10.267 49.948", "W -2.203 -2.168 52.216", "Si -3.488 -9.112 52.217", "Si -6.694 -1.000 45.411", "W -7.981 -3.321 45.428", "Si -4.769 -11.395 47.685", "Si -9.264 -10.264 45.411", "W -2.204 -2.167 47.687", "Si -6.692 -10.238 49.948", "Si -3.489 -9.110 47.686", "W -4.127 -1.014 49.948", "Si -8.617 -9.083 52.216", "Si -5.412 -7.957 49.948", "W -9.902 -11.408 52.216", "Si -7.337 -6.802 52.217", "Si -6.695 -5.622 45.413", "W -7.981 -7.943 45.430", "Si -8.618 -4.466 47.685", "Si -5.414 -3.333 45.413", "W -9.903 -6.788 47.688", "Si -2.842 -3.309 49.948", "Si -7.338 -2.179 47.685", "W -4.127 -5.633 49.948", "Si -4.767 -2.154 52.216", "Si -1.563 -1.028 49.948", "W -6.052 -4.478 52.216", "Si -7.337 -11.422 52.217"], "doped": ["Si -3.859 -9.932 7.855", "Si -5.785 -1.885 9.141", "Si -9.632 -11.513 10.500", "Si -3.857 -3.852 11.860", "Si -3.855 -1.927 13.220", "Si -1.930 -5.773 14.583", "Si -1.928 -3.848 15.944", "Si -7.702 -7.698 17.306", "Si -3.859 -6.082 7.855", "Si -9.634 -9.584 9.141", "Si -9.632 -7.663 10.500", "Si -3.857 -0.002 11.860", "Si -7.705 -9.626 13.221", "Si -1.930 -1.924 14.582", "Si -1.928 0.001 15.942", "Si -7.702 -3.848 17.305", "Si -7.709 -9.932 7.856", "Si -1.935 -1.885 9.141", "Si -5.782 -11.513 10.500", "Si -7.707 -3.852 11.860", "Si -7.705 -1.927 13.220", "Si -5.779 -5.773 14.583", "Si -5.778 -3.848 15.944", "Si -3.852 -7.698 17.306", "Si -7.709 -6.082 7.855", "Si -5.784 -9.584 9.141", "Si -5.782 -7.663 10.500", "Si -0.007 -0.002 11.861", "Si -3.855 -9.625 13.221", "Si -5.779 -1.924 14.582", "Si -5.778 0.001 15.942", "Si -3.852 -3.847 17.305", "Si -7.709 -2.233 7.855", "Si -5.784 -5.735 9.140", "Si -5.782 -3.815 10.500", "Si -3.857 -7.701 11.861", "Si -3.855 -5.776 13.221", "Si -9.629 -9.622 14.582", "Si -9.627 -7.698 15.944", "Si -3.852 0.001 17.303", "Si -3.860 -2.232 7.855", "Si -1.935 -5.735 9.140", "Si -1.933 -3.815 10.500", "Si -7.706 -7.701 11.860", "Si -7.705 -5.776 13.221", "Si -5.779 -9.622 14.582", "Si -5.778 -7.698 15.944", "Si -0.003 0.001 17.304", "H -3.859 -11.405 7.653", "H -3.859 -9.365 6.483", "H -3.859 -5.514 6.482", "H -3.860 -7.555 7.651", "H -7.709 -9.365 6.483", "H -7.709 -11.405 7.654", "H -7.709 -7.555 7.651", "H -7.709 -5.515 6.482", "H -7.709 -3.706 7.652", "H -7.709 -1.666 6.482", "H -3.860 -1.665 6.482", "H -3.859 -3.705 7.652", "Si -7.700 -5.773 18.666", "Si -5.775 -9.625 20.027", "Si -5.773 -7.699 21.386", "Si -3.848 -11.546 22.757", "Si -3.844 -9.618 24.118", "Si -5.769 -1.926 25.478", "Si -9.611 -11.546 26.835", "Si -3.849 -3.863 28.192", "Si -7.700 -1.923 18.666", "Si -5.775 -5.772 20.028", "Si -5.773 -3.846 21.387", "Si -3.847 -7.701 22.746", "Si -3.849 -5.777 24.105", "Si -9.613 -9.619 25.476", "Si -9.610 -7.687 26.829", "Si -7.689 -11.540 28.206", "Si -3.851 -5.772 18.666", "Si -9.625 -9.625 20.027", "Si -9.623 -7.699 21.385", "Si -3.846 0.001 22.755", "Si -7.692 -9.619 24.112", "Si -1.922 -1.924 25.481", "Si -5.769 -11.540 26.836", "Si -7.694 -3.870 28.189", "Si -3.851 -1.922 18.666", "Si -1.925 -5.772 20.027", "Si -1.924 -3.847 21.388", "Si -7.698 -7.699 22.745", "Si -7.697 -5.772 24.100", "Si -5.770 -9.614 25.479", "Si -5.776 -7.686 26.843", "Si -3.840 -11.542 28.189", "Si -7.700 -9.624 18.666", "Si -1.925 -1.922 20.028", "Si -1.922 0.001 21.392", "Si -7.698 -3.844 22.748", "Si -7.696 -1.923 24.118", "Si -5.776 -5.777 25.463", "Si -5.771 -3.862 26.828", "Si -3.834 -7.678 28.181", "Si -3.851 -9.624 18.665", "Si -5.775 -1.921 20.028", "Si -9.623 -11.547 21.394", "Si -3.849 -3.848 22.750", "Si -3.845 -1.926 24.115", "Si -1.921 -5.773 25.460", "Si -1.923 -3.860 26.832", "Si -7.701 -7.688 28.216", "Si -3.840 -1.937 29.540", "Si -1.911 -5.757 30.974", "Si -1.863 -3.809 32.333", "Si -7.692 -7.785 33.653", "As -7.555 -5.822 35.021", "Si -5.821 -9.968 36.377", "Si -7.712 -9.614 29.576", "Si -1.903 -1.943 30.882", "Si -1.950 -0.005 32.185", "Si -7.561 -3.829 33.633", "Si -7.624 -1.981 35.111", "Si -7.689 -1.939 29.521", "Si -5.739 -5.790 30.947", "Si -5.675 -3.832 32.258", "Si -3.848 -7.719 33.736", "Si -3.756 -5.702 35.012", "Si -9.669 -10.310 36.221", "Si -3.844 -9.597 29.527", "Si -5.775 -1.924 30.881", "Si -5.872 -0.018 32.246", "Si -3.797 -3.748 33.699", "Si -3.847 -1.712 34.977", "Si -9.552 -5.616 36.418", "Si -3.823 -5.775 29.576", "Si -9.658 -9.612 30.929", "Si -9.646 -7.694 32.326", "Si -7.745 -11.489 33.474", "Si -7.711 -9.710 35.009", "Si -2.389 -0.822 36.585", "Si -7.685 -5.769 29.597", "Si -5.755 -9.605 30.891", "Si -5.745 -7.721 32.317", "Si -0.102 -0.061 33.630", "Si -3.902 -9.715 35.023", "Si -5.743 -1.131 36.273", "Si -4.725 -11.381 38.536", "W -2.191 -2.169 38.745", "Si -6.700 -10.242 40.852", "Si -3.481 -9.108 38.622", "W -4.142 -1.000 40.881", "Si -8.622 -9.090 43.138", "Si -5.409 -7.939 40.875", "W -9.900 -11.410 43.162", "Si -7.343 -6.801 43.140", "Si -4.755 -2.177 38.528", "W -6.055 -4.469 38.672", "Si -6.700 -0.994 40.868", "Si -7.367 -11.353 38.530", "W -7.970 -3.324 40.908", "Si -4.769 -11.390 43.147", "Si -9.253 -10.253 40.816", "W -2.202 -2.169 43.159", "Si -3.490 -9.112 43.138", "Si -4.729 -6.840 38.511", "W -6.042 -9.109 38.728", "Si -6.696 -5.645 40.872", "Si -3.510 -4.469 38.649", "W -7.990 -7.931 40.913", "Si -8.618 -4.471 43.154", "Si -5.405 -3.318 40.875", "W -9.911 -6.787 43.167", "Si -7.333 -2.177 43.147", "Si -8.578 -4.517 38.688", "W -9.885 -6.737 38.676", "Si -2.858 -3.323 40.896", "Si -7.331 -2.191 38.630", "W -4.141 -5.635 40.899", "Si -4.766 -2.150 43.139", "Si -1.561 -0.991 40.877", "W -6.054 -4.477 43.164", "Si -7.342 -11.420 43.132", "Si -8.613 -9.027 38.453", "W -9.912 -11.394 38.593", "Si -2.853 -7.943 40.874", "Si -7.329 -6.887 38.610", "W -4.118 -10.258 40.913", "Si -4.771 -6.780 43.152", "Si -9.274 -5.647 40.878", "W -6.057 -9.099 43.164", "Si -3.493 -4.491 43.147", "Si -1.305 -3.163 36.679", "Si -5.563 -5.288 36.465", "Si -2.846 -7.933 45.414", "W -4.129 -10.252 45.426", "Si -4.769 -6.777 47.685", "Si -9.264 -5.645 45.417", "W -6.053 -9.098 47.685", "Si -6.692 -5.619 49.948", "Si -3.489 -4.490 47.685", "W -7.977 -7.943 49.948", "Si -8.617 -4.464 52.216", "Si -5.412 -3.338 49.948", "W -9.902 -6.788 52.216", "Si -7.337 -2.183 52.217", "Si -6.695 -10.241 45.411", "W -4.127 -1.015 45.423", "Si -8.618 -9.086 47.684", "Si -5.416 -7.956 45.415", "W -9.902 -11.408 47.683", "Si -2.842 -7.928 49.948", "Si -7.339 -6.800 47.684", "W -4.127 -10.253 49.948", "Si -4.767 -6.774 52.216", "Si -9.262 -5.647 49.948", "W -6.052 -9.098 52.216", "Si -3.488 -4.493 52.217", "Si -2.844 -3.312 45.417", "W -4.130 -5.632 45.428", "Si -4.767 -2.155 47.686", "Si -1.563 -1.024 45.416", "W -6.053 -4.478 47.685", "Si -6.692 -0.999 49.948", "Si -7.338 -11.421 47.685", "W -7.977 -3.323 49.948", "Si -4.767 -11.393 52.216", "Si -9.262 -10.267 49.948", "W -2.203 -2.168 52.216", "Si -3.488 -9.112 52.217", "Si -6.692 -1.000 45.411", "W -7.979 -3.323 45.425", "Si -4.768 -11.395 47.685", "Si -9.263 -10.265 45.412", "W -2.203 -2.168 47.684", "Si -6.692 -10.238 49.948", "Si -3.489 -9.111 47.686", "W -4.127 -1.014 49.948", "Si -8.617 -9.083 52.216", "Si -5.412 -7.957 49.948", "W -9.902 -11.408 52.216", "Si -7.337 -6.802 52.217", "Si -6.694 -5.622 45.414", "W -7.980 -7.943 45.426", "Si -8.617 -4.466 47.685", "Si -5.412 -3.333 45.415", "W -9.903 -6.788 47.686", "Si -2.842 -3.309 49.948", "Si -7.337 -2.179 47.686", "W -4.127 -5.633 49.948", "Si -4.767 -2.154 52.216", "Si -1.563 -1.028 49.948", "W -6.052 -4.478 52.216", "Si -7.337 -11.422 52.217"]}, "notes_on_the_results": {"warnings": ["In r²SCAN a site in the first atomic layer of Si is only 0.00 eV over the interface's lowest and gives a shift of −0.01 eV, so the shift hangs on which is taken.", "In r²SCAN a site about halfway to the interior of Si differs from the like site there by −0.16 eV, so that reference depends on its depth or its neighbours."]}, "run_times": ["r²SCAN relaxation in our DFT code, 27 runs (250 to 251 atoms): 439 to 1,157 s each on 16 vCPUs (AMD EPYC).", "search of the dopant's sites with the learned potential PET-MAD (250 atoms): 880 s on 16 vCPUs (Intel Xeon).", "r²SCAN single point in our DFT code, 17 runs (2 to 250 atoms): 3 to 878 s each on 16 vCPUs (AMD EPYC).", "r²SCAN single point in our DFT code, 11 runs (250 to 500 atoms): 261 to 1,610 s each on 32 vCPUs (AMD EPYC).", "HSE06 single point in our DFT code, 11 runs (250 atoms): 136 to 556 s each on 32 vCPUs (AMD EPYC).", "HSE06 single point in our DFT code (250 atoms): 229 s on 16 vCPUs (AMD EPYC).", "r²SCAN relaxation in our DFT code, 4 runs (500 atoms): 654 to 1,031 s each on 32 vCPUs (AMD EPYC).", "r²SCAN band edges of a bulk crystal in our DFT code, 2 runs (2 atoms): 5 s each on 16 vCPUs (AMD EPYC).", "HSE06 band edges of a bulk crystal in our DFT code (2 atoms): 7 s on 16 vCPUs (AMD EPYC)."]}